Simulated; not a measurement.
{"formula": "ScZn2Sn2", "space_group": "Cmcm", "property": "electric field gradients and quadrupole couplings", "method": {"name": "r²SCAN", "program": "dft", "known_error": "In our tests on 74 crystals, 83 quadrupole couplings of various elements lay typically 10% from the measured ones, and within 25% four times in five, though small ones can be far off."}, "notes": ["The gradients are for atoms at rest. Vzz is the tensor's principal value of largest size. A coupling is the size of eQVzz/h, for the isotope's tabulated quadrupole moment Q (Stone, IAEA, INDC(NDS)-0833, 2021). A site's number counts its element's sites in the structure's order.", "Spin–orbit coupling is left out, which can move the gradients at and beside Sn. In our tests it moved some heavy elements' by next to nothing, and Bi's in Bi₂Se₃ by over half.", "The remaining notes are on the crystal's structure and ground state.", "r²SCAN puts grey tin, the reference for Sn, about 0.1 eV per atom too far below white tin, the metal (against the real difference in Mehl et al., arXiv:2010.07168). So a metal's formation energy can be about 0.1 eV too high for each Sn atom, as our fit to measured intermetallics also finds, with a wide scatter. That changes its energy above the hull only where elemental Sn is a competing phase."], "caution": "Some of these results are doubtful; see the notes after them.", "values": {"sites": {"Sc": {"Vzz_1e21_V_per_m2": 0.08, "asymmetry": 0.22, "Vzz_axis": "along b", "isotope": "45Sc", "quadrupole_coupling_size_MHz": 0.425, "highest_NQR_line_MHz": 0.091}, "Zn1": {"Vzz_1e21_V_per_m2": -0.94, "asymmetry": 0.25, "isotope": "67Zn", "quadrupole_coupling_size_MHz": 2.76, "highest_NQR_line_MHz": 0.819}, "Zn2": {"Vzz_1e21_V_per_m2": -1.08, "asymmetry": 0.31, "isotope": "67Zn", "quadrupole_coupling_size_MHz": 3.18, "highest_NQR_line_MHz": 0.937}, "Sn1": {"Vzz_1e21_V_per_m2": 22.5, "asymmetry": 0.02}, "Sn2": {"Vzz_1e21_V_per_m2": -8.94, "asymmetry": 0.06}}}, "structure": {"cell": {"a": 4.212, "b": 22.106, "c": 4.224}, "sites": [["Sc", "4c", 0, 0.1426, 0.25], ["Zn", "4c", 0, 0.5383, 0.25], ["Zn", "4c", 0, 0.9656, 0.25], ["Sn", "4c", 0, 0.379, 0.25], ["Sn", "4c", 0, 0.7499, 0.25]], "relaxed_in": "r²SCAN", "starting_structure": "a calculated one from the Alexandria database"}, "ground_state": {"method": "r²SCAN", "program": "dft", "energy_above_hull_meV_per_atom": 39, "magnetic_order": "none"}, "notes_on_the_results": {"notes": ["At Sc, a coarser mesh of k-points changes the gradient by 18%.", "At Zn1, Zn2, Sn1 and Sn2, a coarser mesh of k-points may change the gradient by up to a quarter, or by 0.04 × 10²¹ V/m² where it is small."]}, "run_times": {"this_property": ["r²SCAN single point with electric field gradients, 2 runs (10 atoms): 14 s (900 k-points) and 25 s (2,160 k-points) on 16 vCPUs (AMD EPYC)."]}}